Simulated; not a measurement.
{"formula": "LaAs2", "space_group": "P2_1/c", "property": "shifts of the vibrations at Γ with pressure", "method": {"name": "harmonic modes at Γ, from force constants by displacements in r²SCAN+rVV10, in cells with 1% less and more volume, with the shape and atoms relaxed", "program": "The DFT code, with our own scripts for the modes and their slopes", "known_error": "In our tests on 14 insulators without moments, half of 62 measured slopes, all under 10 cm⁻¹ per GPa, were met within 0.4, and nine in ten within 1.1."}, "notes": ["A Grüneisen parameter is −d ln ν/d ln V, and a slope is that times the frequency over the bulk modulus, both at zero pressure and 0 K.", "In our tests, two codes' Grüneisen parameters differed by up to 0.15 for lines above 170 cm⁻¹, and mostly by up to 0.4 for those from 90 to 150, and none under 90 was compared. For a line near 90 cm⁻¹ that pressure softens fast, they were −5.9 and −4.4.", "Polar modes are taken at their transverse frequencies.", "The cell's angles change too, so the axes' changes needn't add up to the volume's."], "caution": "The crystal's structure or ground state is in some doubt; see the notes after the results.", "values": {"highest_mode_slope_cm-1_per_GPa": 2.7, "highest_mode_gruneisen_parameter": 0.79, "least_gruneisen_parameter_of_modes_from_50_cm-1": 0.0, "modes": [{"frequency_cm-1": 71, "symmetry": "Bu", "allowed_in": "infrared", "gruneisen_parameter": 0.6, "slope_cm-1_per_GPa": 0.6, "kinetic_energy_and_motion": "As 74%, La 26%; shifts As₄ groups"}, {"frequency_cm-1": 71, "symmetry": "Ag", "allowed_in": "Raman", "gruneisen_parameter": 0.0, "slope_cm-1_per_GPa": 0.0, "kinetic_energy_and_motion": "La 59%, As 41%"}, {"frequency_cm-1": 78, "symmetry": "Au", "allowed_in": "infrared", "gruneisen_parameter": 1.6, "slope_cm-1_per_GPa": 1.9, "kinetic_energy_and_motion": "As 58%, La 42%"}, {"frequency_cm-1": 78, "symmetry": "Bg", "allowed_in": "Raman", "gruneisen_parameter": 1.5, "slope_cm-1_per_GPa": 1.7, "kinetic_energy_and_motion": "La 70%, As 30%"}, {"frequency_cm-1": 85, "symmetry": "Ag", "allowed_in": "Raman", "gruneisen_parameter": 0.7, "slope_cm-1_per_GPa": 0.8, "kinetic_energy_and_motion": "La 55%, As 45%"}, {"frequency_cm-1": 98, "symmetry": "Ag", "allowed_in": "Raman", "gruneisen_parameter": 2.4, "slope_cm-1_per_GPa": 3.4, "kinetic_energy_and_motion": "La 86%"}, {"frequency_cm-1": 101, "symmetry": "Au", "allowed_in": "infrared", "gruneisen_parameter": 1.3, "slope_cm-1_per_GPa": 2.0, "kinetic_energy_and_motion": "As 71%, La 29%; shifts As₄ groups"}, {"frequency_cm-1": 108, "symmetry": "Bg", "allowed_in": "Raman", "gruneisen_parameter": 0.5, "slope_cm-1_per_GPa": 0.8, "kinetic_energy_and_motion": "As 83%, La 17%; bends As₄ groups"}, {"frequency_cm-1": 112, "symmetry": "Au", "allowed_in": "infrared", "gruneisen_parameter": 1.9, "slope_cm-1_per_GPa": 3.1, "kinetic_energy_and_motion": "La 67%, As 33%"}, {"frequency_cm-1": 117, "symmetry": "Bu", "allowed_in": "infrared", "gruneisen_parameter": 1.2, "slope_cm-1_per_GPa": 2.1, "kinetic_energy_and_motion": "As 72%, La 28%; bends As₄ groups"}, {"frequency_cm-1": 117, "symmetry": "Au", "allowed_in": "infrared", "gruneisen_parameter": 1.8, "slope_cm-1_per_GPa": 3.0, "kinetic_energy_and_motion": "La 51%, As 49%"}, {"frequency_cm-1": 118, "symmetry": "Bu", "allowed_in": "infrared", "gruneisen_parameter": 1.9, "slope_cm-1_per_GPa": 3.3, "kinetic_energy_and_motion": "As 54%, La 46%"}, {"frequency_cm-1": 120, "symmetry": "Bg", "allowed_in": "Raman", "gruneisen_parameter": 1.5, "slope_cm-1_per_GPa": 2.7, "kinetic_energy_and_motion": "La 73%, As 27%"}, {"frequency_cm-1": 127, "symmetry": "Ag", "allowed_in": "Raman", "gruneisen_parameter": 1.6, "slope_cm-1_per_GPa": 3.1, "kinetic_energy_and_motion": "As 67%, La 33%"}, {"frequency_cm-1": 130, "symmetry": "Bg", "allowed_in": "Raman", "gruneisen_parameter": 2.0, "slope_cm-1_per_GPa": 3.9, "kinetic_energy_and_motion": "La 75%, As 25%"}, {"frequency_cm-1": 133, "symmetry": "Au", "allowed_in": "infrared", "gruneisen_parameter": 1.3, "slope_cm-1_per_GPa": 2.5, "kinetic_energy_and_motion": "As 92%; bends As₄ groups"}, {"frequency_cm-1": 142, "symmetry": "Ag", "allowed_in": "Raman", "gruneisen_parameter": 1.4, "slope_cm-1_per_GPa": 2.9, "kinetic_energy_and_motion": "As 89%; turns As₄ groups"}, {"frequency_cm-1": 150, "symmetry": "Bg", "allowed_in": "Raman", "gruneisen_parameter": 1.1, "slope_cm-1_per_GPa": 2.5, "kinetic_energy_and_motion": "As 92%; turns As₄ groups"}, {"frequency_cm-1": 154, "symmetry": "Bu", "allowed_in": "infrared", "gruneisen_parameter": 1.5, "slope_cm-1_per_GPa": 3.4, "kinetic_energy_and_motion": "As 63%, La 37%; stretches La–As"}, {"frequency_cm-1": 155, "symmetry": "Bg", "allowed_in": "Raman", "gruneisen_parameter": 1.2, "slope_cm-1_per_GPa": 2.7, "kinetic_energy_and_motion": "As 68%, La 32%; turns As₄ groups"}, {"frequency_cm-1": 159, "symmetry": "Bu", "allowed_in": "infrared", "gruneisen_parameter": 1.4, "slope_cm-1_per_GPa": 3.2, "kinetic_energy_and_motion": "As 79%, La 21%; bends As₄ groups"}, {"frequency_cm-1": 161, "symmetry": "Au", "allowed_in": "infrared", "gruneisen_parameter": 1.3, "slope_cm-1_per_GPa": 3.0, "kinetic_energy_and_motion": "As 82%, La 18%; bends As₄ groups"}, {"frequency_cm-1": 164, "symmetry": "Ag", "allowed_in": "Raman", "gruneisen_parameter": 1.6, "slope_cm-1_per_GPa": 4.0, "kinetic_energy_and_motion": "As 68%, La 32%; turns As₄ groups"}, {"frequency_cm-1": 165, "symmetry": "Au", "allowed_in": "infrared", "gruneisen_parameter": 1.6, "slope_cm-1_per_GPa": 3.9, "kinetic_energy_and_motion": "As 63%, La 37%; shifts As₄ groups"}, {"frequency_cm-1": 165, "symmetry": "Bg", "allowed_in": "Raman", "gruneisen_parameter": 1.2, "slope_cm-1_per_GPa": 3.0, "kinetic_energy_and_motion": "As 80%, La 20%; turns As₄ groups"}, {"frequency_cm-1": 167, "symmetry": "Bu", "allowed_in": "infrared", "gruneisen_parameter": 1.9, "slope_cm-1_per_GPa": 4.7, "kinetic_energy_and_motion": "As 54%, La 46%; stretches La–As"}, {"frequency_cm-1": 168, "symmetry": "Ag", "allowed_in": "Raman", "gruneisen_parameter": 1.4, "slope_cm-1_per_GPa": 3.6, "kinetic_energy_and_motion": "As 77%, La 23%; turns As₄ groups"}, {"frequency_cm-1": 220, "symmetry": "Ag", "allowed_in": "Raman", "gruneisen_parameter": 0.54, "slope_cm-1_per_GPa": 1.8, "kinetic_energy_and_motion": "As 99%; stretches As–As"}, {"frequency_cm-1": 221, "symmetry": "Bg", "allowed_in": "Raman", "gruneisen_parameter": 0.64, "slope_cm-1_per_GPa": 2.1, "kinetic_energy_and_motion": "As 98%; stretches As–As"}, {"frequency_cm-1": 227, "symmetry": "Au", "allowed_in": "infrared", "gruneisen_parameter": 0.77, "slope_cm-1_per_GPa": 2.6, "kinetic_energy_and_motion": "As 99%; stretches As–As"}, {"frequency_cm-1": 229, "symmetry": "Ag", "allowed_in": "Raman", "gruneisen_parameter": 0.74, "slope_cm-1_per_GPa": 2.5, "kinetic_energy_and_motion": "As 100%; stretches As–As"}, {"frequency_cm-1": 230, "symmetry": "Bu", "allowed_in": "infrared", "gruneisen_parameter": 0.84, "slope_cm-1_per_GPa": 2.9, "kinetic_energy_and_motion": "As 99%; stretches As–As"}, {"frequency_cm-1": 231, "symmetry": "Bg", "allowed_in": "Raman", "gruneisen_parameter": 0.79, "slope_cm-1_per_GPa": 2.7, "kinetic_energy_and_motion": "As 98%; stretches As–As"}], "bulk_modulus_GPa": 68, "percent_change_of_axes_for_1_percent_of_volume": {"a": 0.32, "b": 0.39, "c": 0.29}}, "structure": {"cell": {"a": 4.24, "b": 6.935, "c": 10.683, "beta": 106.6}, "sites": [["La", "4e", 0.0877, 0.1847, 0.361], ["As", "4e", 0.284, 0.6228, 0.4506], ["As", "4e", 0.4649, 0.15, 0.6704]], "relaxed_in": "r²SCAN+rVV10", "starting_structure": "a calculated one from the Materials Project"}, "ground_state": {"method": "r²SCAN+rVV10", "program": "dft", "energy_above_hull_meV_per_atom": 0, "magnetic_order": "none"}, "notes_on_the_results": {"notes": ["A separate calculation of its harmonic spectrum, by frozen waves, found no imaginary mode at its own wavevectors.", "The remaining notes are on the crystal's structure and ground state.", "In r²SCAN+rVV10, a gap as narrow as this crystal's is often half the real one, or less."]}, "run_times": {"this_property": ["r²SCAN+rVV10 relaxation in a fixed cell, 7 runs (12 atoms, 126 k-points): from 8 s (1 step) to 26 s (4 steps) on 16 vCPUs (AMD EPYC), summing to 2.1 min.", "r²SCAN+rVV10 finite-difference Γ-point phonons with their ground state, 3 runs (12 atoms, 72 k-points): 74 s to 1.8 min each on 16 vCPUs (AMD EPYC), summing to 4.8 min.", "Together these used 1.8 vCPU-hours."]}}